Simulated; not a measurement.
{"formula": "TaNb2W", "space_group": "P4/mmm", "property": "Bader charges", "method": {"name": "r²SCAN, with Bader's analysis of the density", "program": "our DFT code", "known_error": "In our tests on over 100 crystals, our DFT code's and VASP's mean charges of an element differed by 0.01 e in the median, and by about 0.3 e at most, in perchlorates, where our DFT code's match a calculation with all the electrons."}, "notes": ["A Bader charge is not an oxidation state: in a salt it's usually smaller, and in an alloy it also counts how the atoms share the space.", "Our own script averages the atoms' charges, and gives any maximum of the density on a bond between two like atoms of a non-metal or metalloid to those atoms.", "Electrons between the atoms, as in an electride, count as an atom's unless the density has a maximum there.", "The values leave out spin–orbit coupling."], "caution": "The crystal's structure or ground state is in some doubt; see the notes after the results.", "values": {"mean_charges_e": {"Ta": 0.06, "Nb": 0.4, "W": -0.86}, "mean_basin_volumes_Å3": {"Ta": 17.6, "Nb": 15.7, "W": 20.6}}, "structure": {"cell": {"a": 4.616, "c": 3.263}, "sites": [["Ta", "1a", 0, 0, 0], ["Nb", "2e", 0, 0.5, 0.5], ["W", "1c", 0.5, 0.5, 0]], "relaxed_in": "r²SCAN", "starting_structure": "a calculated one from the Alexandria database"}, "ground_state": {"method": "r²SCAN", "program": "our DFT code", "energy_above_hull_meV_per_atom": 51, "magnetic_order": "none"}, "notes_on_the_results": {"notes": ["The remaining notes are on the crystal's structure and ground state.", "Another structure of this formula, one from OQMD in space group F-43m, lies 32 meV per atom below the crystal."]}, "run_times": {"this_property": ["Our DFT code, r²SCAN single point with Bader charges (4 atoms, 2,800 k-points): 43 s on 4 vCPUs (Intel Xeon)."]}}